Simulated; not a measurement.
{"formula": "ScMgRh", "space_group": "Pnma", "property": "electric field gradients and quadrupole couplings", "method": {"name": "r²SCAN", "program": "dft", "known_error": "In our tests on 74 crystals, 83 quadrupole couplings of various elements lay typically 10% from the measured ones, and within 25% four times in five, though small ones can be far off."}, "notes": ["The gradients are for atoms at rest. Vzz is the tensor's principal value of largest size. A coupling is the size of eQVzz/h, for the isotope's tabulated quadrupole moment Q (Stone, IAEA, INDC(NDS)-0833, 2021)."], "caution": "Some of these results are doubtful; see the notes after them.", "values": {"sites": {"Sc": {"Vzz_1e21_V_per_m2": 1.58, "asymmetry": 0.09, "Vzz_axis": "towards a neighbouring Rh", "isotope": "45Sc", "quadrupole_coupling_size_MHz": 8.39, "highest_NQR_line_MHz": 1.8}, "Mg": {"Vzz_1e21_V_per_m2": -0.94, "asymmetry": 0.15, "isotope": "25Mg", "quadrupole_coupling_size_MHz": 4.51, "highest_NQR_line_MHz": 1.35}, "Rh": {"Vzz_1e21_V_per_m2": -4.73, "asymmetry": 0.09}}}, "structure": {"cell": {"a": 6.647, "b": 3.95, "c": 8.349}, "sites": [["Sc", "4c", 0.034, 0.25, 0.1707], ["Mg", "4c", 0.1408, 0.25, 0.5578], ["Rh", "4c", 0.2408, 0.25, 0.865]], "relaxed_in": "r²SCAN", "starting_structure": "a calculated one from the Alexandria database"}, "ground_state": {"method": "r²SCAN", "program": "dft", "energy_above_hull_meV_per_atom": 94, "magnetic_order": "none"}, "notes_on_the_results": {"notes": ["Among the atoms of Sc, Vzz lies along 2 different directions.", "At Mg and Rh, a coarser mesh of k-points may change the gradient by up to a quarter, or by 0.04 × 10²¹ V/m² where it is small."]}, "run_times": {"this_property": ["r²SCAN single point with electric field gradients, 2 runs (12 atoms): 7 s (420 k-points) and 16 s (840 k-points) on 16 vCPUs (AMD EPYC)."]}}